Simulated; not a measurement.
{"material": "amorphous SiO₂/largely crystalline HfO₂ with an oxide layer of 50% Pr and 50% Zr", "family": "dipole layers between amorphous silica and largely crystalline hafnia", "design": {"dopant": "Zr", "codopant": "Pr", "share": 50}, "added_cations_1e14_per_cm2": {"Pr": 3.63, "Zr": 3.63}, "method": "Learned potentials made this structure. NEP89 quenched the two films, and PET-MAD relaxed them, and then, with every mass set to 25 u, melted the middle of the stack at 5000 K, held it at 3200 K for 4.5 ps, cooled it to 1400 K in 9 ps and then to 100 K, and relaxed it. r²SCAN in our DFT code at 500 eV (PAW, Γ point, dipole correction) then relaxed it for up to 12 steps, towards 0.12 eV/Å. Atoms tagged 0 stayed where the potentials put them, and those tagged 2 moved as one body. The undoped stacks' and crystalline oxides' values were calculated beforehand in our DFT code, with the same PAW files. A threshold shift is the vacuum step of a blank, which is the same stack with a layer of HfO₂, less this stack's. The learned potential is poor for open 4f shells, so it melted La in place of Pr, and only the DFT relaxation tells the two apart. There Pr is trivalent, with its 4f electrons held in the core, so their levels are left out of the gap.", "check_against_measurements": "This method missed its check: for six elements, differences between mean shifts were 0.32 V off, where 0.25 was allowed and predicting no change gives 0.44. That supports a large change's direction, and not its size. The other quantities are unchecked. No measured shift was compared for Pr. No measured shift was compared for Zr.", "limits": "There is no silicon channel, gate metal or fixed charge, and the layer was put at the interface by hand. The potentials have no explicit long-range electrostatics. PET-MAD's energies favour large dipoles more than r²SCAN's do, so it probably exaggerates differences between layers. The slab's free faces can set its gap. The melt's height is fixed by an assumed volume for each oxide, which the added thickness mostly repeats.", "note": "This is one small glass. Its step scatters from glass to glass by 0.6 to 1.2 V, depending on the layer, so only the mean of many is a prediction. A state's shares are as our DFT code divides it among the atoms, and another division would give other shares.", "caution": "Some of these results are doubtful; see the notes after them.", "zero_of_the_shifts": "The blank only adds HfO₂ to HfO₂, which should shift nothing, yet its vacuum step lies 0.26 ± 0.05 V from that of the stack with no layer, for an unknown cause. So the zero of these shifts is unsure by about that much, and those from the blank were mostly more negative than the measured ones.", "threshold_shift_of_all_cells_V": {"mean": -0.477, "standard_error": 0.066, "cells": 127, "mean_from_the_stack_with_no_layer": -0.214}, "r2SCAN": {"vacuum_step_hafnia_less_silica_eV": -1.113, "slab_gap_eV": 4.262, "highest_filled_state_shares": {"Si": 0.01, "O": 0.96, "Hf": 0.02, "Zr": 0.01, "Pr": 0.0}, "lowest_empty_state_shares": {"Si": 0.0, "O": 0.4, "Hf": 0.6, "Zr": 0.0, "Pr": 0.0}, "threshold_shift_V": -0.367, "largest_force_left_eV_per_angstrom": 0.104, "dopants": {"Pr": {"effective_coordination_number": 4.42, "oxygen_bond_angstrom": 2.344, "share_of_its_oxygens_on_Si": 0.67, "share_of_its_oxygens_on_Hf": 0.33}, "Zr": {"effective_coordination_number": 5.26, "oxygen_bond_angstrom": 2.076, "share_of_its_oxygens_on_Si": 0.39, "share_of_its_oxygens_on_Hf": 0.56}}, "Si_O_Si_bridges": 39, "oxygens_on_one_Si": 18, "O_O_bonds": 0}, "structure_from_the_learned_potentials": {"cell_angstrom": [10.5, 10.5, 29.0], "elements": "Si O Si O O O O O O Si O O Si O O O Si O O O Si O O O Si O O O O O Si O Si Si Si Si Si Si O O O O O Si Si O O O Si O O Si O Si Si O O Si O Si O O O O Si O O O O O Si O O Hf O O O O O O O O Hf Hf O Hf O O Hf O O O O O O O O O Hf Hf Hf Hf Hf Hf Hf O Hf O O O O O Hf Hf Hf Hf O O O Hf O O O Hf O O O Hf O O O O O Hf Hf O O O O Hf O Hf O O O O O O Zr O Zr Pr O O O O O Zr O O O Pr Pr O Zr Pr", "tags": "0010100110000100011111110000010100001110001101101101011001100100011011102112212211121121212121122212121112211112112122112222112222121221121212211111111111111111111111", "positions_angstrom": [[4.132, 8.754, 5.709], [2.688, 8.373, 5.008], [10.488, 10.246, 13.115], [7.721, 10.191, 6.07], [7.855, 7.544, 12.295], [3.812, 10.216, 6.317], [1.936, 1.716, 5.828], [3.999, 2.774, 10.156], [4.936, 8.968, 11.459], [5.612, 3.394, 6.421], [0.353, 2.418, 7.918], [10.269, 0.332, 6.424], [8.254, 7.881, 8.245], [9.466, 2.692, 10.068], [8.756, 3.938, 7.68], [3.432, 5.638, 8.127], [9.342, 2.672, 8.511], [1.053, 0.677, 13.979], [2.229, 8.381, 11.468], [5.481, 1.138, 9.347], [3.546, 8.944, 10.691], [6.638, 3.383, 10.549], [5.19, 8.622, 20.095], [1.739, 6.252, 10.013], [0.407, 1.832, 6.379], [3.043, 1.366, 8.097], [9.001, 9.326, 8.228], [4.945, 4.82, 5.998], [0.233, 7.231, 5.329], [8.961, 10.285, 13.642], [9.237, 6.753, 5.767], [3.547, 8.031, 9.337], [8.638, 3.799, 6.053], [2.546, 6.866, 8.752], [3.883, 5.871, 6.572], [1.753, 7.31, 5.855], [1.301, 7.042, 11.428], [9.409, 6.731, 16.952], [3.173, 0.04, 10.358], [9.83, 2.774, 5.552], [2.514, 5.866, 5.677], [5.71, 3.415, 8.025], [0.726, 3.038, 11.956], [0.927, 1.915, 15.016], [7.04, 8.724, 5.851], [8.542, 2.69, 12.313], [1.876, 3.127, 14.529], [8.46, 1.379, 8.033], [5.589, 2.79, 9.512], [10.244, 0.601, 11.68], [4.424, 7.41, 6.597], [8.652, 6.786, 11.151], [5.634, 8.903, 5.047], [7.605, 3.932, 11.786], [9.933, 2.214, 11.552], [9.16, 6.843, 7.39], [8.917, 5.226, 5.34], [3.817, 1.208, 9.502], [8.015, 7.364, 9.735], [3.354, 1.25, 6.529], [6.888, 8.104, 7.373], [10.215, 7.209, 11.178], [7.098, 3.296, 5.756], [4.581, 2.198, 6.017], [8.854, 0.055, 7.183], [6.473, 9.726, 14.304], [8.183, 6.778, 18.069], [1.863, 7.658, 7.474], [8.483, 5.167, 11.192], [6.696, 4.423, 13.0], [5.753, 8.587, 15.199], [8.114, 7.74, 5.105], [9.062, 1.588, 23.938], [6.68, 1.545, 18.542], [0.012, 5.084, 19.802], [6.254, 1.586, 23.988], [9.063, 5.091, 23.936], [7.91, 8.46, 20.269], [1.324, 3.337, 22.177], [3.819, 8.587, 23.939], [2.644, 3.326, 18.26], [1.982, 5.155, 16.446], [1.451, 8.66, 18.59], [10.358, 10.335, 23.565], [5.34, 3.079, 18.164], [4.061, 3.267, 19.84], [3.814, 1.593, 23.934], [5.202, 4.978, 19.851], [7.691, 1.588, 22.466], [5.219, 1.567, 20.154], [3.855, 6.836, 21.98], [10.424, 1.644, 20.132], [9.069, 8.589, 23.939], [8.043, 5.158, 20.401], [2.666, 8.711, 20.296], [3.811, 5.091, 23.94], [6.252, 5.086, 23.99], [3.848, 3.344, 21.98], [6.232, 4.948, 17.994], [5.108, 6.837, 23.565], [6.604, 8.613, 18.598], [2.442, 5.088, 22.464], [9.258, 3.42, 19.89], [9.287, 6.771, 19.916], [4.151, 6.788, 19.87], [6.574, 3.338, 22.176], [10.36, 6.837, 23.561], [2.692, 6.906, 18.48], [9.545, 7.902, 15.878], [7.99, 10.216, 18.385], [10.405, 3.132, 18.042], [9.1, 3.336, 21.982], [1.58, 5.187, 18.424], [1.278, 1.628, 18.628], [7.69, 5.088, 22.465], [4.12, 10.369, 19.923], [9.102, 10.336, 21.981], [1.004, 5.088, 23.987], [9.706, 5.296, 16.315], [9.348, 10.317, 19.879], [1.003, 1.586, 23.992], [6.26, 8.589, 23.991], [6.577, 10.336, 22.173], [5.103, 3.338, 23.563], [7.612, 1.713, 16.687], [0.21, 10.371, 18.339], [6.578, 6.839, 22.179], [5.11, 10.336, 23.564], [1.327, 10.338, 22.177], [3.853, 10.334, 21.982], [7.849, 3.572, 18.426], [9.103, 6.839, 21.979], [2.714, 5.047, 20.258], [2.446, 8.589, 22.465], [2.44, 1.588, 22.466], [2.636, 1.616, 20.285], [9.872, 2.268, 15.223], [1.33, 6.839, 22.171], [0.191, 6.94, 18.032], [10.354, 3.336, 23.565], [4.064, 1.716, 15.923], [7.695, 8.588, 22.466], [1.01, 8.586, 23.988], [5.572, 6.876, 18.344], [5.412, 10.366, 18.207], [1.773, 8.924, 16.535], [5.768, 7.125, 14.506], [2.776, 10.468, 18.363], [8.854, 3.394, 16.546], [4.219, 8.995, 15.487], [5.874, 5.186, 14.671], [1.296, 7.345, 14.976], [1.53, 1.388, 16.454], [7.228, 4.6, 16.078], [6.703, 8.61, 16.528], [4.814, 5.014, 16.53], [4.125, 4.313, 14.176], [3.282, 10.498, 16.392], [1.688, 6.098, 12.691], [10.444, 8.519, 20.03], [0.558, 8.765, 13.355], [2.624, 3.966, 12.385], [8.466, 10.177, 15.844], [7.922, 1.597, 20.223], [3.345, 3.656, 16.024], [7.032, 9.559, 12.141]]}, "structure_after_r2SCAN": {"cell_angstrom": [10.5, 10.5, 29.0], "elements": "Si O Si O O O O O O Si O O Si O O O Si O O O Si O O O Si O O O O O Si O Si Si Si Si Si Si O O O O O Si Si O O O Si O O Si O Si Si O O Si O Si O O O O Si O O O O O Si O O Hf O O O O O O O O Hf Hf O Hf O O Hf O O O O O O O O O Hf Hf Hf Hf Hf Hf Hf O Hf O O O O O Hf Hf Hf Hf O O O Hf O O O Hf O O O Hf O O O O O Hf Hf O O O O Hf O Hf O O O O O O Zr O Zr Pr O O O O O Zr O O O Pr Pr O Zr Pr", "tags": "0010100110000100011111110000010100001110001101101101011001100100011011102112212211121121212121122212121112211112112122112222112222121221121212211111111111111111111111", "positions_angstrom": [[4.132, 8.754, 5.709], [2.688, 8.373, 5.008], [10.034, 10.492, 13.16], [7.721, 10.191, 6.07], [7.777, 7.809, 12.272], [3.812, 10.216, 6.317], [1.936, 1.716, 5.828], [3.8, 2.895, 10.092], [4.754, 9.015, 11.502], [5.612, 3.394, 6.421], [0.353, 2.418, 7.918], [10.269, 0.332, 6.424], [8.254, 7.881, 8.245], [9.236, 2.821, 10.056], [8.756, 3.938, 7.68], [3.432, 5.638, 8.127], [9.342, 2.672, 8.511], [0.495, 1.016, 14.026], [2.024, 8.509, 11.4], [5.412, 1.277, 9.533], [3.4, 9.011, 10.693], [6.318, 3.732, 10.598], [4.35, 9.073, 20.01], [1.706, 6.289, 10.034], [0.407, 1.832, 6.379], [3.043, 1.366, 8.097], [9.001, 9.326, 8.228], [4.945, 4.82, 5.998], [0.233, 7.231, 5.329], [8.519, 10.519, 13.704], [9.237, 6.753, 5.767], [3.492, 8.059, 9.362], [8.638, 3.799, 6.053], [2.546, 6.866, 8.752], [3.883, 5.871, 6.572], [1.753, 7.31, 5.855], [1.123, 7.17, 11.361], [8.63, 7.153, 16.877], [3.065, 0.112, 10.356], [9.83, 2.774, 5.552], [2.514, 5.866, 5.677], [5.71, 3.415, 8.025], [0.312, 3.14, 12.054], [0.298, 2.302, 15.001], [7.04, 8.724, 5.851], [8.117, 2.852, 12.288], [1.296, 3.499, 14.558], [8.46, 1.379, 8.033], [5.424, 2.952, 9.551], [9.753, 0.745, 11.68], [4.424, 7.41, 6.597], [8.494, 6.947, 11.156], [5.634, 8.903, 5.047], [7.265, 4.192, 11.875], [9.527, 2.37, 11.582], [9.16, 6.843, 7.39], [8.917, 5.226, 5.34], [3.733, 1.292, 9.545], [7.866, 7.376, 9.699], [3.354, 1.25, 6.529], [6.888, 8.104, 7.373], [10.066, 7.314, 11.01], [7.098, 3.296, 5.756], [4.581, 2.198, 6.017], [8.854, 0.055, 7.183], [5.943, 10.077, 14.184], [7.381, 7.164, 17.968], [1.863, 7.658, 7.474], [8.279, 5.347, 11.357], [6.343, 4.71, 13.072], [5.083, 8.994, 15.04], [8.114, 7.74, 5.105], [8.198, 2.019, 23.858], [5.864, 1.992, 18.419], [-0.832, 5.518, 19.758], [5.389, 2.017, 23.908], [8.199, 5.522, 23.856], [7.055, 8.886, 20.177], [0.459, 3.768, 22.097], [2.955, 9.018, 23.859], [1.855, 3.729, 18.201], [1.304, 5.55, 16.407], [0.636, 9.073, 18.515], [9.494, 10.766, 23.485], [4.518, 3.548, 18.034], [3.243, 3.7, 19.77], [2.95, 2.024, 23.854], [4.365, 5.403, 19.773], [6.827, 2.019, 22.385], [4.394, 1.995, 20.024], [2.99, 7.267, 21.9], [9.58, 2.059, 20.034], [8.205, 9.02, 23.859], [7.178, 5.593, 20.307], [1.825, 9.127, 20.235], [2.946, 5.522, 23.86], [5.388, 5.517, 23.91], [2.984, 3.775, 21.899], [5.476, 5.407, 17.945], [4.244, 7.268, 23.485], [5.75, 9.059, 18.505], [1.578, 5.52, 22.383], [8.438, 3.849, 19.821], [8.448, 7.201, 19.843], [3.32, 7.219, 19.803], [5.71, 3.769, 22.096], [9.496, 7.268, 23.481], [1.86, 7.303, 18.447], [8.81, 8.355, 15.847], [7.128, 10.661, 18.31], [9.652, 3.605, 17.986], [8.236, 3.767, 21.902], [0.752, 5.567, 18.36], [0.478, 2.022, 18.552], [6.826, 5.519, 22.385], [3.276, 10.799, 19.851], [8.238, 10.767, 21.901], [0.14, 5.519, 23.906], [8.987, 5.74, 16.211], [8.504, 10.742, 19.79], [0.139, 2.018, 23.912], [5.396, 9.02, 23.911], [5.713, 10.768, 22.093], [4.239, 3.769, 23.483], [6.874, 2.153, 16.6], [-0.642, 10.781, 18.234], [5.714, 7.27, 22.098], [4.246, 10.767, 23.483], [0.463, 10.769, 22.097], [2.989, 10.765, 21.902], [7.061, 3.973, 18.349], [8.239, 7.27, 21.899], [1.869, 5.446, 20.188], [1.582, 9.02, 22.385], [1.575, 2.019, 22.386], [1.802, 2.043, 20.222], [9.239, 2.696, 15.174], [0.465, 7.27, 22.091], [-0.615, 7.342, 17.979], [9.49, 3.767, 23.485], [3.359, 2.09, 15.934], [6.831, 9.019, 22.386], [0.146, 9.017, 23.908], [4.764, 7.309, 18.303], [4.524, 10.79, 18.052], [1.118, 9.243, 16.499], [5.119, 7.517, 14.375], [1.922, 10.86, 18.334], [8.144, 3.8, 16.47], [3.569, 9.494, 15.271], [5.277, 5.566, 14.589], [0.564, 7.6, 14.988], [0.825, 1.761, 16.455], [6.527, 5.022, 16.062], [5.936, 9.028, 16.442], [4.126, 5.533, 16.426], [3.64, 4.512, 14.162], [2.622, 10.855, 16.375], [1.356, 6.31, 12.712], [9.595, 8.949, 19.95], [0.176, 9.046, 13.279], [2.181, 4.187, 12.406], [7.71, 10.574, 15.813], [7.067, 2.027, 20.137], [2.742, 4.052, 16.064], [6.802, 9.776, 12.11]]}, "notes_on_the_results": {"known_limit": "Where our DFT code holds a lanthanide's 4f shell in the core, it uses pslibrary's PAW files with an added f projector. That projector was set by agreement with VASP, so a repeat in VASP isn't wholly independent. "}, "run_times": ["melt and quench of 2 cells with the learned potential PET-MAD, 64 runs (166 atoms): 2,256 to 5,454 s each on 4 vCPUs (AMD EPYC, Intel Xeon).", "r²SCAN relaxation in our DFT code, 128 runs (166 atoms): 138 to 1,035 s each on 16 vCPUs (AMD EPYC, Intel Xeon).", "HSE06 single point in our DFT code, 4 runs (166 atoms): 427 to 1,024 s each on 16 vCPUs (AMD EPYC, Intel Xeon)."]}